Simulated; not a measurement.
{"formula": "GaGeAsS", "space_group": "P3m1", "property": "surface energy and band edges", "of": {"face": "(0 0 0 1)", "terminations": ["S, with Ga at 1.00 Å beneath it as cut", "As, with Ge at 1.14 Å beneath it as cut"]}, "method": {"name": "r²SCAN+rVV10 on a slab, with HSE06 for the band edges that are marked so", "program": "dft", "known_error": "In our tests on ten faces, ionisation energies were on average 0.4 eV off in HSE06 and 0.8 in r²SCAN, and up to 1.1 and 1.7 too low (MgO), and seven faces' affinities 0.3 and 0.4 eV off on average, and up to 0.9 and 1.2; the surface energy is untested."}, "notes": ["Layers, chains or molecules can stay where they began, with forces under the limit, so the outer atoms' moves are unsure.", "The cut breaks no bond between nearest neighbours.", "The slab's two sides differ, so its energy and stress are their means, and any pair of numbers is in the order of the terminations.", "The slab is bare and stoichiometric. A learned potential (PET-OMat) chose its cut, and r²SCAN+rVV10 relaxed it from the crystal's own positions, with its middle held. A reconstruction may have been missed.", "The remaining notes are on the crystal's structure and ground state.", "The gap in r²SCAN+rVV10 is typically 20 to 30% too narrow, by our tests."], "structure": {"cell": {"a": 3.701, "c": 7.781}, "sites": [["Ga", "1a", 0, 0, 0], ["Ge", "1a", 0, 0, 0.3117], ["As", "1b", "1/3", "2/3", 0.4587], ["S", "1c", "2/3", "1/3", 0.8719]], "relaxed_in": "r²SCAN+rVV10", "starting_structure": "a calculated one from the Alexandria database", "slab": {"atoms": 12, "thickness_A": 23.3, "surface_cell": {"a": 3.7, "b": 3.7, "gamma": 120.0}}}, "values": {"mean_surface_energy_J_per_m2": 0.13, "cleavage_energy_meV_per_A2": 16.5, "ionisation_energy_eV": [5.0, 5.31], "electron_affinity_eV": [3.85, 4.16], "ionisation_energy_hse06_eV": [5.17, 5.53], "electron_affinity_hse06_eV": [3.64, 4.0], "mean_tensile_surface_stress_averaged_over_directions_N_per_m": 0.1, "outer_atoms_move_out_from_slab_middle_A": [{"S": -0.03}, {"As": -0.03}]}, "ground_state": {"method": "r²SCAN+rVV10", "program": "dft", "energy_above_hull_meV_per_atom": 42, "magnetic_order": "none"}, "run_times": {"this_property": ["The learned potential PET-OMat, first guess at the structure, which DFT may not use (4 atoms): 7 s on 4 vCPUs (AMD EPYC).", "The learned potential PET-OMat, screening and relaxations of candidate slabs (at most 128 atoms, 13 faces): 2.0 min on 16 vCPUs (Intel Xeon).", "r²SCAN+rVV10 single point, 5 runs: from 6 s (4 atoms, 144 k-points) to 15 s (12 atoms, 36 k-points, cell with vacuum) on 4 vCPUs (Intel Xeon), summing to 47 s.", "r²SCAN+rVV10 relaxation in a fixed cell, 2 runs (25 k-points, cell with vacuum, 4 steps): 16 s (8 atoms) and 22 s (12 atoms) on 4 vCPUs (Intel Xeon).", "r²SCAN+rVV10 single point with band energies, 3 runs: from 7 s (4 atoms, 243 k-points, bands at 1 k-point) to 26 s (12 atoms, 36 k-points, bands at 16 k-points, cell with vacuum) on 4 vCPUs (Intel Xeon), summing to 40 s.", "HSE06 single point with band energies (4 atoms, 243 k-points, bands at 4 k-points): 24 s on 16 vCPUs (AMD EPYC).", "HSE06 single point (8 atoms, 16 k-points, cell with vacuum): 9 s on 16 vCPUs (Intel Xeon).", "Together these used 50 vCPU-minutes."]}}